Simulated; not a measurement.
{"formula": "AgGaGeO4", "space_group": "I-4", "property": "refractive index and optical absorption", "method": {"name": "r²SCAN by independent particles, moved to HSE06's gap, without excitons, local fields, phonons or spin–orbit coupling", "program": "dft", "known_error": "In our tests on 54 crystals with direct gaps over 1.2 eV, it missed the refractive index measured below the gap by 3% on average, while Abbe numbers were about a quarter too high, and absorption near the edge was often only half the measured."}, "notes": ["The onsets share the error of HSE06's gap. In our tests on 80 compounds of Cu or Ag, HSE06 missed the measured gap by 0.35 eV on average, and was usually too narrow.", "The remaining notes are on the crystal's structure and ground state.", "r²SCAN puts Cu's and Ag's filled d levels too high, so such a compound's gap is typically 0.8 to 1.5 eV too narrow, and can close."], "caution": "Some of these results are doubtful; see the notes after them.", "values": {"refractive_index_at_long_wavelengths": 1.77, "electronic_permittivity": 3.12, "refractive_index_at_589_nm": 1.8, "refractive_index_at_589_nm_by_polarisation": {"across c": 1.81, "along c": 1.78}, "birefringence_at_long_wavelengths": 0.026, "birefringence_at_589_nm": 0.028, "abbe_number": 30, "onset_of_direct_absorption_at_1_per_μm_eV": 3.49, "onset_above_band_gap_eV": 0.58, "onset_of_direct_absorption_at_10_per_μm_eV": 5.26, "direct_absorption_at_589_nm_per_μm": 0, "efficiency_of_an_ideal_solar_cell_0.5_μm_thick_by_direct_absorption_percent": 1.2}, "structure": {"cell": {"a": 5.148, "c": 7.786}, "sites": [["Ag", "2a", 0, 0, 0], ["Ga", "2b", 0, 0, 0.5], ["Ge", "2c", 0, 0.5, 0.25], ["O", "8g", 0.1525, 0.2603, 0.3738]], "relaxed_in": "r²SCAN", "starting_structure": "a calculated one from the Alexandria database"}, "ground_state": {"method": "r²SCAN", "program": "dft", "energy_above_hull_meV_per_atom": 67, "magnetic_order": "none"}, "notes_on_the_results": {"notes": ["Every transition is moved up by 1.34 eV, which makes the least direct gap 3.32 eV, as in HSE06. The band gap in HSE06 is 2.92 eV, and without phonons nothing is absorbed between the two.", "The transition across r²SCAN's least direct gap, at Γ, is weak: its Kane energy 2|p|²/m is 0.38 eV, as a mean over polarisations (0.00 across c and 1.1 along c). The first transition at that point whose mean Kane energy is 1 eV or more lies 0.35 eV higher.", "Some polarisation reaches 1 per μm at 3.34 eV, and at 3.67 eV all of them do, a spread of 0.33 eV. By axis, it is first reached at 3.67 eV across c and 3.34 eV along c.", "Up to 10 eV, the mean ε₂, smoothed, has peaks of 1.7 at 7.1 eV and 2.6 at 9.8 eV.", "Sunlight (AM1.5G) offers 2.4 mA/cm² above the band gap of 2.92 eV, of which a film 500 nm thick on a mirror, with no reflection at its front, absorbs 0.5 by direct transitions. With only the radiative loss of a perfect absorber with that gap, a film's efficiency would be 1.2%. With so indirect a gap a real film also absorbs with a phonon's help, as silicon does, and could be far more efficient.", "Spin–orbit coupling, which is left out, narrows the band gap by 0.06 eV, and may move the onsets by as much."]}, "run_times": {"this_property": ["HSE06 single point with band energies (7 atoms, 5×5×5 k-mesh, bands at 5 k-points): 20 s on 16 vCPUs (AMD EPYC).", "r²SCAN single point with independent-particle optics, 2 runs (7 atoms, 6×6×6 k-mesh): 11 s (1 k-point for the optics, 11 empty bands) and 99 s (23 empty bands) on 4 vCPUs (AMD EPYC).", "Together these used 13 vCPU-minutes."]}}